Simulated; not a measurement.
{"material": "amorphous SiO₂/largely crystalline HfO₂ with an oxide layer of 75% Pr and 25% Zr", "family": "dipole layers between amorphous silica and largely crystalline hafnia", "design": {"dopant": "Zr", "codopant": "Pr", "share": 75}, "added_cations_1e14_per_cm2": {"Pr": 5.44, "Zr": 1.81}, "method": "Learned potentials made this structure. NEP89 quenched the two films, and PET-MAD relaxed them, and then, with every mass set to 25 u, melted the middle of the stack at 5000 K, held it at 3200 K for 4.5 ps, cooled it to 1400 K in 9 ps and then to 100 K, and relaxed it. r²SCAN in our DFT code at 500 eV (PAW, Γ point, dipole correction) then relaxed it for up to 12 steps, towards 0.12 eV/Å. Atoms tagged 0 stayed where the potentials put them, and those tagged 2 moved as one body. The undoped stacks' and crystalline oxides' values were calculated beforehand in our DFT code, with the same PAW files. A threshold shift is the vacuum step of a blank, which is the same stack with a layer of HfO₂, less this stack's. The learned potential is poor for open 4f shells, so it melted La in place of Pr, and only the DFT relaxation tells the two apart. There Pr is trivalent, with its 4f electrons held in the core, so their levels are left out of the gap.", "check_against_measurements": "This method missed its check: for six elements, differences between mean shifts were 0.32 V off, where 0.25 was allowed and predicting no change gives 0.44. That supports a large change's direction, and not its size. The other quantities are unchecked. No measured shift was compared for Pr. No measured shift was compared for Zr.", "limits": "There is no silicon channel, gate metal or fixed charge, and the layer was put at the interface by hand. The potentials have no explicit long-range electrostatics. PET-MAD's energies favour large dipoles more than r²SCAN's do, so it probably exaggerates differences between layers. The slab's free faces can set its gap. The melt's height is fixed by an assumed volume for each oxide, which the added thickness mostly repeats.", "note": "This is one small glass. Its step scatters from glass to glass by 0.6 to 1.2 V, depending on the layer, so only the mean of many is a prediction. A state's shares are as our DFT code divides it among the atoms, and another division would give other shares.", "caution": "Some of these results are doubtful; see the notes after them.", "zero_of_the_shifts": "The blank only adds HfO₂ to HfO₂, which should shift nothing, yet its vacuum step lies 0.26 ± 0.05 V from that of the stack with no layer, for an unknown cause. So the zero of these shifts is unsure by about that much, and those from the blank were mostly more negative than the measured ones.", "threshold_shift_of_all_cells_V": {"mean": -0.411, "standard_error": 0.062, "cells": 128, "mean_from_the_stack_with_no_layer": -0.146}, "r2SCAN": {"vacuum_step_hafnia_less_silica_eV": -0.097, "slab_gap_eV": 3.609, "highest_filled_state_shares": {"O": 0.95, "Si": 0.0, "Hf": 0.03, "Pr": 0.0, "Zr": 0.01}, "lowest_empty_state_shares": {"O": 0.45, "Si": 0.05, "Hf": 0.07, "Pr": 0.43, "Zr": 0.0}, "threshold_shift_V": -1.318, "largest_force_left_eV_per_angstrom": 0.695, "dopants": {"Pr": {"effective_coordination_number": 5.9, "oxygen_bond_angstrom": 2.419, "share_of_its_oxygens_on_Si": 0.45, "share_of_its_oxygens_on_Hf": 0.74}, "Zr": {"effective_coordination_number": 5.15, "oxygen_bond_angstrom": 2.087, "share_of_its_oxygens_on_Si": 0.0, "share_of_its_oxygens_on_Hf": 1.0}}, "Si_O_Si_bridges": 41, "oxygens_on_one_Si": 14, "O_O_bonds": 0}, "structure_from_the_learned_potentials": {"cell_angstrom": [10.5, 10.5, 29.0], "elements": "O O O O O Si Si O Si Si Si O Si Si O O O Si O Si Si O O Si Si Si O O O O O Si O O O O O O O O Si O O O Si O O O O O O O O Si O O O Si Si O Si Si Si O Si O Si O O O O O Hf O O O Hf O Hf O O O O O O O Hf O O O Hf Hf O O O O Hf O O O O O O Hf Hf O Hf O Hf O O Hf O O Hf Hf O O Hf O Hf O Hf O Hf O Hf O O Hf O Hf O O Hf O O O O O O O Hf Hf O Pr O Pr Pr O O O O O O Pr Zr Zr O O Pr Pr O O O", "tags": "101011000000111100101101001100010011001110100001010111001011010010110110211222221212112212212221212111111112222111222112211211122212121221211211111111111111111111111", "positions_angstrom": [[0.951, 9.696, 11.229], [6.463, 9.793, 5.227], [7.792, 4.391, 12.256], [7.145, 3.904, 5.608], [4.547, 6.395, 11.969], [9.164, 0.876, 8.874], [5.062, 9.721, 6.065], [4.737, 3.018, 6.151], [2.286, 0.317, 6.145], [1.471, 7.931, 7.414], [6.609, 5.971, 8.5], [3.157, 4.156, 7.881], [3.638, 5.17, 11.348], [7.525, 4.314, 10.67], [1.001, 8.162, 9.024], [4.561, 4.014, 10.676], [5.326, 6.929, 8.126], [5.747, 4.28, 6.343], [0.684, 9.572, 15.096], [3.699, 2.698, 7.341], [0.084, 8.918, 10.138], [6.723, 2.958, 10.238], [3.79, 0.089, 5.509], [7.195, 4.237, 13.785], [8.681, 3.822, 6.176], [6.807, 9.943, 8.494], [9.542, 9.993, 9.549], [2.72, 2.444, 14.034], [4.597, 8.189, 5.956], [6.177, 4.528, 7.894], [0.676, 4.201, 8.52], [5.091, 2.564, 10.088], [8.748, 3.639, 7.796], [8.982, 10.395, 5.288], [2.708, 4.57, 12.527], [6.812, 5.647, 10.053], [1.889, 9.407, 6.856], [8.011, 6.479, 7.78], [9.772, 2.124, 9.696], [7.532, 0.866, 8.816], [2.167, 4.18, 9.198], [4.516, 2.015, 8.56], [0.453, 1.192, 13.246], [9.978, 0.842, 7.504], [9.97, 1.032, 5.888], [5.452, 10.163, 7.604], [8.366, 7.775, 5.465], [2.166, 2.843, 10.088], [2.732, 6.909, 7.162], [5.787, 8.09, 13.936], [0.962, 0.732, 5.281], [0.037, 2.278, 15.842], [4.709, 1.428, 11.204], [2.002, 8.784, 14.324], [9.45, 2.54, 5.529], [2.49, 1.681, 7.018], [7.536, 9.908, 12.133], [7.912, 9.303, 5.806], [7.644, 8.598, 11.167], [6.813, 8.955, 9.799], [9.066, 6.73, 6.52], [5.831, 6.833, 12.931], [4.341, 6.862, 6.816], [4.889, 5.607, 5.911], [2.437, 4.076, 14.056], [9.337, 5.275, 5.838], [9.772, 3.626, 9.037], [9.313, 8.126, 11.037], [0.046, 7.358, 6.85], [2.587, 5.496, 10.117], [9.082, 4.507, 10.188], [7.828, 9.237, 7.44], [9.576, 9.386, 22.233], [9.512, 5.744, 20.113], [0.844, 4.404, 14.364], [0.188, 0.636, 21.953], [6.907, 7.636, 23.324], [5.756, 2.386, 23.763], [4.316, 2.384, 22.243], [2.948, 9.378, 23.706], [4.992, 5.3, 17.716], [0.503, 5.886, 23.769], [1.493, 9.821, 19.548], [5.756, 5.889, 23.763], [8.342, 8.34, 17.188], [10.327, 0.073, 17.362], [6.908, 4.137, 23.329], [2.946, 5.881, 23.717], [1.478, 1.878, 19.447], [0.189, 4.134, 21.956], [9.573, 2.386, 22.236], [2.26, 7.945, 19.756], [2.91, 0.634, 21.758], [5.436, 4.134, 21.947], [2.947, 2.377, 23.722], [1.814, 6.012, 19.768], [9.574, 5.886, 22.232], [7.447, 6.018, 18.743], [0.504, 2.384, 23.773], [2.68, 0.433, 16.486], [9.685, 2.675, 20.034], [8.612, 3.381, 17.271], [4.617, 0.215, 18.214], [8.338, 4.12, 19.252], [10.051, 4.306, 16.095], [9.41, 9.441, 20.142], [8.895, 1.319, 16.655], [5.437, 7.632, 21.938], [4.319, 5.882, 22.242], [2.913, 7.622, 21.757], [8.195, 2.39, 23.701], [4.089, 9.51, 16.662], [3.339, 4.795, 15.134], [4.676, 5.95, 20.164], [1.656, 7.632, 23.342], [1.654, 4.131, 23.349], [8.164, 4.136, 21.744], [5.688, 8.072, 16.821], [7.033, 8.768, 15.486], [8.163, 0.64, 21.744], [6.904, 0.637, 23.326], [6.86, 8.506, 19.447], [1.548, 1.115, 15.053], [8.195, 9.387, 23.694], [4.793, 4.12, 19.345], [4.334, 2.188, 20.164], [10.325, 0.592, 19.336], [2.911, 4.124, 21.765], [0.505, 9.384, 23.77], [4.32, 9.382, 22.235], [0.18, 7.76, 18.378], [1.656, 0.632, 23.344], [8.319, 0.962, 18.502], [0.192, 7.637, 21.948], [8.748, 7.593, 19.365], [5.756, 9.386, 23.756], [8.196, 5.89, 23.696], [2.942, 3.911, 18.615], [8.166, 7.634, 21.741], [3.973, 9.354, 20.238], [3.491, 7.837, 18.174], [5.434, 0.636, 21.941], [3.107, 0.652, 19.57], [10.174, 8.295, 16.544], [8.098, 0.131, 15.243], [2.157, 1.233, 11.653], [6.198, 5.524, 13.829], [5.788, 0.776, 13.342], [6.512, 0.343, 19.654], [0.486, 4.487, 17.844], [2.726, 10.115, 13.697], [2.833, 8.138, 15.552], [8.771, 8.06, 14.519], [7.075, 7.29, 11.935], [10.446, 6.383, 15.866], [9.933, 6.271, 13.429], [5.642, 7.076, 18.633], [1.235, 4.082, 19.662], [8.515, 4.595, 14.686], [6.571, 2.78, 13.986], [2.741, 5.776, 17.015], [9.716, 9.894, 13.134], [5.488, 10.238, 15.397], [1.169, 7.774, 13.374], [6.622, 3.239, 19.365]]}, "structure_after_r2SCAN": {"cell_angstrom": [10.5, 10.5, 29.0], "elements": "O O O O O Si Si O Si Si Si O Si Si O O O Si O Si Si O O Si Si Si O O O O O Si O O O O O O O O Si O O O Si O O O O O O O O Si O O O Si Si O Si Si Si O Si O Si O O O O O Hf O O O Hf O Hf O O O O O O O Hf O O O Hf Hf O O O O Hf O O O O O O Hf Hf O Hf O Hf O O Hf O O Hf Hf O O Hf O Hf O Hf O Hf O Hf O O Hf O Hf O O Hf O O O O O O O Hf Hf O Pr O Pr Pr O O O O O O Pr Zr Zr O O Pr Pr O O O", "tags": "101011000000111100101101001100010011001110100001010111001011010010110110211222221212112212212221212111111112222111222112211211122212121221211211111111111111111111111", "positions_angstrom": [[0.94, 9.94, 11.084], [6.463, 9.793, 5.227], [7.786, 4.264, 12.232], [7.145, 3.904, 5.608], [4.522, 6.492, 11.782], [9.147, 0.879, 8.864], [5.062, 9.721, 6.065], [4.737, 3.018, 6.151], [2.286, 0.317, 6.145], [1.471, 7.931, 7.414], [6.609, 5.971, 8.5], [3.157, 4.156, 7.881], [3.66, 5.21, 11.231], [7.541, 4.294, 10.647], [1.024, 8.182, 9.017], [4.616, 4.145, 10.452], [5.326, 6.929, 8.126], [5.747, 4.28, 6.343], [0.7, 9.666, 14.928], [3.699, 2.698, 7.341], [0.121, 9.002, 10.093], [6.743, 2.941, 10.205], [3.79, 0.089, 5.509], [7.299, 4.402, 13.799], [8.681, 3.822, 6.176], [6.807, 9.943, 8.494], [9.478, 9.956, 9.479], [2.437, 2.539, 14.064], [4.597, 8.189, 5.956], [6.177, 4.528, 7.894], [0.676, 4.201, 8.52], [5.086, 2.622, 10.048], [8.748, 3.639, 7.796], [8.982, 10.395, 5.288], [2.93, 4.449, 12.445], [6.846, 5.639, 10.042], [1.889, 9.407, 6.856], [8.011, 6.479, 7.78], [9.744, 2.122, 9.692], [7.515, 0.872, 8.803], [2.161, 4.167, 9.199], [4.516, 2.015, 8.56], [0.32, 1.303, 13.282], [9.978, 0.842, 7.504], [9.97, 1.032, 5.888], [5.452, 10.163, 7.604], [8.366, 7.775, 5.465], [2.192, 2.848, 10.084], [2.732, 6.909, 7.162], [5.795, 7.979, 13.843], [0.962, 0.732, 5.281], [-0.203, 2.727, 15.459], [4.724, 1.595, 11.261], [1.997, 8.932, 14.078], [9.45, 2.54, 5.529], [2.49, 1.681, 7.018], [7.537, 9.939, 12.002], [7.912, 9.303, 5.806], [7.656, 8.586, 11.116], [6.801, 8.903, 9.753], [9.066, 6.73, 6.52], [5.797, 6.784, 12.795], [4.341, 6.862, 6.816], [4.889, 5.607, 5.911], [2.249, 4.162, 13.909], [9.337, 5.275, 5.838], [9.779, 3.623, 9.035], [9.359, 8.155, 11.003], [0.046, 7.358, 6.85], [2.507, 5.519, 10.093], [9.101, 4.516, 10.185], [7.828, 9.237, 7.44], [9.366, 9.784, 21.758], [9.353, 6.168, 19.669], [0.666, 4.627, 13.809], [-0.022, 1.034, 21.479], [6.697, 8.034, 22.85], [5.546, 2.784, 23.289], [4.106, 2.782, 21.769], [2.738, 9.776, 23.231], [4.865, 5.76, 17.338], [0.294, 6.285, 23.295], [1.286, 10.278, 19.094], [5.546, 6.288, 23.289], [8.257, 8.5, 16.887], [10.205, 0.672, 16.729], [6.698, 4.535, 22.855], [2.736, 6.279, 23.243], [1.302, 2.29, 18.907], [-0.021, 4.532, 21.482], [9.363, 2.784, 21.761], [2.017, 8.39, 19.307], [2.7, 1.033, 21.284], [5.226, 4.532, 21.473], [2.737, 2.775, 23.248], [1.702, 6.407, 19.297], [9.364, 6.284, 21.758], [7.176, 6.421, 18.532], [0.294, 2.782, 23.298], [2.488, 0.643, 16.609], [9.47, 3.026, 19.588], [8.437, 3.898, 16.878], [4.7, 0.554, 17.664], [8.185, 4.55, 18.865], [10.019, 4.671, 15.797], [9.24, 9.873, 19.648], [8.528, 1.865, 16.078], [5.227, 8.03, 21.463], [4.109, 6.28, 21.768], [2.704, 8.02, 21.283], [7.985, 2.788, 23.227], [4.054, 9.788, 16.223], [2.945, 4.902, 15.096], [4.437, 6.301, 19.741], [1.446, 8.03, 22.868], [1.444, 4.529, 22.874], [7.954, 4.534, 21.27], [5.61, 8.47, 16.557], [7.008, 8.934, 15.188], [7.954, 1.038, 21.27], [6.694, 1.035, 22.852], [6.683, 8.985, 19.068], [1.19, 1.242, 15.179], [7.985, 9.785, 23.219], [4.693, 4.502, 18.877], [4.19, 2.494, 19.636], [10.155, 1.032, 18.793], [2.701, 4.522, 21.29], [0.295, 9.782, 23.296], [4.111, 9.781, 21.761], [0.199, 8.151, 18.01], [1.446, 1.03, 22.87], [8.133, 1.313, 17.883], [-0.018, 8.035, 21.474], [8.504, 8.035, 18.993], [5.546, 9.784, 23.282], [7.986, 6.288, 23.222], [2.838, 4.27, 18.248], [7.956, 8.032, 21.267], [3.778, 9.809, 19.734], [3.333, 8.269, 17.782], [5.224, 1.034, 21.467], [2.953, 1.022, 18.831], [10.097, 8.442, 16.19], [8.034, 0.295, 14.79], [2.188, 1.384, 11.857], [5.99, 5.355, 13.576], [6.178, 1.09, 13.148], [6.332, 0.926, 19.236], [0.352, 4.852, 17.546], [2.743, 10.295, 13.629], [2.89, 8.236, 15.21], [8.793, 8.216, 14.307], [7.132, 7.254, 11.881], [10.648, 6.644, 15.506], [9.947, 6.461, 13.056], [5.417, 7.543, 18.39], [1.156, 4.451, 19.33], [8.488, 5.233, 14.497], [7.146, 2.89, 14.412], [2.523, 6.196, 16.815], [9.726, 9.967, 12.96], [5.447, 10.413, 14.887], [1.137, 8.043, 13.038], [6.502, 3.562, 18.931]]}, "notes_on_the_results": {"known_limit": "Where our DFT code holds a lanthanide's 4f shell in the core, it uses pslibrary's PAW files with an added f projector. That projector was set by agreement with VASP, so a repeat in VASP isn't wholly independent. "}, "run_times": ["melt and quench of 2 cells with the learned potential PET-MAD, 64 runs (165 atoms): 2,134 to 5,197 s each on 4 vCPUs (AMD EPYC, Intel Xeon).", "r²SCAN relaxation in our DFT code, 128 runs (165 atoms): 143 to 984 s each on 16 vCPUs (AMD EPYC, Intel Xeon).", "HSE06 single point in our DFT code, 4 runs (165 atoms): 661 to 1,002 s each on 16 vCPUs (AMD EPYC, Intel Xeon)."]}